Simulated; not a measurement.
{"formula": "Rb6SnF12", "space_group": "R-3", "property": "orbital make-up of the electronic states", "method": {"name": "r²SCAN, with Löwdin's projections of the states", "program": "our DFT code", "known_error": "In our tests on 61 crystals, our DFT code and VASP agreed within 0.05 eV on a centre and 1 point on a share nine times in ten, but another choice of orbitals often changes a share by 10 to 60% of itself, and typically moves a centre by 0.1 eV, or by 0.3 for an early metal's d and 0.7 for a metal's p."}, "notes": ["Our DFT code projects the states on free atoms' orbitals, made orthogonal by Löwdin's method, and our own script averages over energy, so counts and shares are approximate.", "A shell's centre is the mean energy of the middle 80% of its filled states, over all its element's atoms, and its marks are the means around their 10% and 90% points. Its count includes its share of the bonds, so a formally empty shell has one too.", "What a shell has below the lowest energy that is counted, as in the 2s bands of N, O and F, is left out, so its count can be short.", "Energies are from the Fermi level, and states are counted down to −12 eV, or −17 for Rb 4p and Sn 5s. A shell may have gaps between its marks, so its centre is a mean and needn't be a level. Weight in a distant band can pull a mark far out, and the centre too.", "Densities of states are of both spins, and are converged to about 5%, except beside narrow peaks and in dips. Those at the Fermi level are averaged over about 0.1 eV, so beside a steep edge they take in its tail.", "The empty d shell of Rb isn't projected on, though those of Ca, Sr and Ba are. So the other atoms' figures take in part of that weight, and can read up to about a fifth higher than they would beside one of those three.", "The rest of the states lies in shells that aren't named, such as most elements' outer s, or in no orbital, as between the atoms. Most metals' empty p shells aren't projected on, so their neighbours' counts and shares take in part of that weight.", "These states are calculated without spin–orbit coupling, which would split Rb 4p and Sn 5p.", "The remaining notes are on the crystal's structure and ground state.", "r²SCAN can give a metal moments that are too large, or that the real one lacks, and can choose the wrong order."], "caution": "The crystal's structure or ground state is in some doubt; see the notes after the results.", "structure": {"cell": {"a": 11.566, "c": 10.852}, "sites": [["Rb", "18f", 0.0689, 0.4791, 0.3191], ["Sn", "3a", 0, 0, 0], ["F", "18f", 0.0416, 0.1584, 0.8984], ["F", "18f", 0.0761, 0.2568, 0.3955]], "relaxed_in": "r²SCAN", "starting_structure": "a calculated one from the Alexandria database"}, "values": {"filled_shells": {"Rb 4p": {"electrons_per_atom": 6.0, "centre_eV": -8.01, "lower_mark_eV": -8.2, "upper_mark_eV": -7.8}, "Sn 5s": {"electrons_per_atom": 0.5, "centre_eV": -6.82, "lower_mark_eV": -7.3, "upper_mark_eV": -6.8}, "Sn 5p": {"electrons_per_atom": 0.7, "centre_eV": -4.63, "lower_mark_eV": -4.7, "upper_mark_eV": -4.0}, "F 2p": {"electrons_per_atom": 5.6, "centre_eV": -2.38, "lower_mark_eV": -4.2, "upper_mark_eV": -1.4}}, "states_at_the_fermi_level_per_eV_per_atom": 0.76, "mean_states_per_eV_per_atom_in_ranges_from_the_fermi_level": {"−1.5 to 0 eV": 0.31, "−0.3 to 0 eV": 0.18, "0 to 0.3 eV": 0.35, "0 to 1.5 eV": 0.07}, "shares_at_the_fermi_level_percent": {"F 2p": 97, "the rest": 3}, "states_at_the_fermi_level_per_eV_per_atom_of_its_element": {"Sn 5s": 0.0, "Sn 5p": 0.0, "F 2p": 1.17}}, "ground_state": {"method": "r²SCAN", "program": "our DFT code", "energy_above_hull_meV_per_atom": 69, "magnetic_order": "ferromagnetic", "kind_of_order_is_decided_in_this_method": false}, "notes_on_the_results": {"notes": ["Within 1.5 eV of the Fermi level the density of states, per eV and atom and averaged over about 0.1 eV, is highest (2.01) at the lower end of that range. Within 1.5 eV of the Fermi level it is lowest (0.000) at the upper end of that range.", "The remaining notes are on the crystal's structure and ground state.", "The magnetic order is undecided, since the lowest states are too close to rank with confidence.", "The ground state's Fermi level lies less than 0.1 eV above a gap of about 1.1 eV, with 1 electron between them for every 19 atoms, and less than 0.1 eV below a gap of about 4.6 eV, with 2 holes between them for every 19 atoms. The crystal's carriers and moments are those of holes in its anions' p bands. A functional without exact exchange spreads such holes too far, and so can a hybrid on the same symmetric structure. A real crystal would probably trap them, on single anions or in bonds between two, and not be a magnetic metal."]}, "run_times": {"this_property": ["Our DFT code, r²SCAN single point with density of states (19 atoms, 5×5×5 k-mesh, 9×9×9 k-mesh for the density of states, spin-polarised): 54 s on 16 vCPUs (AMD EPYC)."]}}